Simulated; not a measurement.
{"formula": "Al2BiSb", "space_group": "I-42d", "property": "point defect", "of": {"defect": "C on Bi's site"}, "method": {"name": "HSE06 supercell at one k-point, with the atoms held where r²SCAN+rVV10 left them after a search in PBEsol, and corrected for its size", "program": "VASP 6.6.1, with our DFT code for the band gap and the permittivities, and pydefect 0.10.1 for the correction"}, "notes": ["Charges from +1 to −1 were calculated, in a supercell of 48 atoms whose images lie 11.7 Å apart. There, at one mean-value k-point, away from Γ, VASP relaxed eight defect structures with PBEsol, and then, with r²SCAN+rVV10, the best at each charge that the defect held. A relaxation stops, often at its first step in the second functional, once it is predicted to gain under 4 meV more in the first or 8 meV in the second, and that gain is counted. One that runs out of steps may have up to 50 meV left. The size correction (after Kumagai and Oba) uses a static permittivity of 13.4.", "Only the nearest neighbours are listed, so longer bonds may be left out.", "A shallow level's depth isn't the hybrid's own, since the model takes its mass and permittivity from the study in r²SCAN.", "The remaining notes are on the crystal's structure and ground state.", "The ground state's two gaps alone don't show whether spin–orbit coupling has inverted the bands.", "Without spin–orbit coupling, the gap in r²SCAN+rVV10 of a compound of Pb, Bi or Po can be far wider than the real one, as it is in PbTe and Bi₂Te₃.", "With spin–orbit coupling a gap in r²SCAN+rVV10 is usually too narrow, unless the bands are inverted, so it needn't be nearer the real one than the gap without."], "caution": "Some of these results are doubtful; see the notes after them.", "structure": {"cell": {"a": 6.247, "c": 12.489}, "sites": [["Al", "8d", 0.2591, 0.25, 0.125], ["Bi", "4a", 0, 0, 0], ["Sb", "4b", 0, 0, 0.5]], "relaxed_in": "r²SCAN+rVV10", "starting_structure": "a calculated one from the Alexandria database"}, "values": {"host_band_gap_eV": 1.26, "stable_charges": [0, -1], "transition_levels": [{"charges": "0/-1", "above_valence_band_eV": 0.03, "below_conduction_band_eV": 1.24, "kind": "shallow acceptor"}]}, "ground_state": {"method": "r²SCAN+rVV10", "program": "our DFT code", "energy_above_hull_meV_per_atom": 14, "magnetic_order": "none"}, "notes_on_the_results": {"notes": ["VASP then ran HSE06 on two of the defect's structures and on the perfect cell, with the atoms held. Those are the states that were stable in r²SCAN or might become so, and the hybrid hasn't tested any other charge. The valence-band top is the perfect cell's highest level, moved by r²SCAN's step from its k-point to the true top, and the gap of 1.3 eV is HSE06's by our DFT code. These values leave out spin–orbit coupling, which narrows the ground state's gap by 0.39 eV.", "As the Fermi level rises through the gap, the defect's charge goes from 0 to −1. (0/−1) is shallow: no deeper state of its hole was found, and a hydrogen-like model with a calculated band mass of 0.38 free-electron masses binds it by roughly 0.029 eV. No positive state was found to be stable in the gap.", "Counting from the valence-band top, the study from r²SCAN+rVV10's energies, in the same gap, has (0/−1) shallow, about 0.029 eV from the valence-band top by a hydrogen-like model.", "At a charge of −1, it has 4 Al at 2.04 Å, where Bi had 4 Al at 2.74 Å, and 4 Al atoms have moved 0.7 Å towards the defect's site.", "In HSE06 some of the charge is in a band at a charge of 0, so that state is left out.", "These further numbers aren't settled. A state at a charge of 0 isn't counted, since some of the charge is in a band. If it is counted, then by HSE06's own states, at 0 and −1, (0/−1) lies 0.15 eV above the valence-band top. The energy of so spread a hole depends on the cell. At its one k-point, the perfect crystal's highest filled level lies 0.16 eV below the valence-band top, and the hole gains up to 0.09 eV by exchange with itself."], "on_the_method": {"known_error": "Only two deep acceptors' levels were checked, which were 0.06 and 0.13 eV deeper than measured."}}, "run_times": {"this_property": ["Our DFT code, r²SCAN single point, 2 runs (8 atoms): 5 s (36 k-points) and 8 s (147 k-points) on 4 vCPUs (AMD EPYC).", "Our DFT code, r²SCAN single point with band energies, 2 runs (8 atoms, 36 k-points): 6 s (bands at 14 k-points) and 10 s (bands at 49 k-points) on 4 vCPUs (AMD EPYC).", "Our DFT code, HSE06 single point with band energies (8 atoms, 75 k-points, bands at 3 k-points): 60 s on 16 vCPUs (AMD EPYC).", "Our DFT code, r²SCAN single point with band energies (8 atoms, 75 k-points, bands at 4 k-points): 6 s on 4 vCPUs (AMD EPYC).", "Our DFT code, r²SCAN DFPT Γ-point phonons, permittivity and Born charges with their ground state (8 atoms, 5×5×5 k-mesh, 9×9×9 k-mesh for the density and further k-points of its own for the field's response): 75 s on 16 vCPUs (AMD EPYC).", "pydefect, finite-size charge corrections, 8 runs: 2 to 4 s each on 4 vCPUs, summing to 24 s.", "Its runs, timed or not, include those on the perfect crystal, and the semilocal search for the defect's structures."]}}